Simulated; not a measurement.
{"formula": "CsSrVF6", "space_group": "Imma", "property": "a calculation that gave no result", "of": {"calculation": "magnetocrystalline anisotropy", "settings": {"functional": "r2SCAN", "self-consistent": false}}, "method": {"name": "magnetocrystalline anisotropy, for the crystal as relaxed in r²SCAN+U (U = 1 eV on V)", "program": "dft"}, "notes": ["The remaining notes are on the crystal's structure and ground state.", "In our tests on five chlorides and bromides, the gap in r²SCAN with a U was up to 1.5 eV too narrow. We have tested no fluoride, whose gap may be several eV too narrow.", "r²SCAN+U can choose the wrong magnetic order, or give one to a crystal that really has none."], "structure": {"cell": {"a": 7.609, "b": 8.053, "c": 10.357}, "sites": [["Cs", "4e", 0, 0.25, 0.5994], ["Sr", "4a", 0, 0, 0], ["V", "4c", 0.25, 0.25, 0.25], ["F", "4e", 0, 0.25, 0.1874], ["F", "4e", 0, 0.25, 0.8833], ["F", "16j", 0.2216, 0.0819, 0.3787]], "relaxed_in": "r²SCAN+U (U = 1 eV on V)", "starting_structure": "a calculated one from the Alexandria database"}, "ground_state": {"method": "r²SCAN+U", "program": "dft", "energy_above_hull_meV_per_atom": 18, "magnetic_order": "antiferromagnetic"}, "notes_on_the_results": {"notes": ["The anisotropy is not settled, since the spins' response to spin–orbit coupling comes out unstable in second variation. Self-consistent runs, which don't need that response, weren't made. An unstable response may be the method's fault, or the calculated collinear order may be no minimum."]}, "run_times": {"this_calculation": ["r²SCAN single point with force-theorem magnetic anisotropy, stopped by an error, 3 runs (18 atoms, 3×3×3 k-mesh, spin-polarised): 29 to 49 s each on 16 vCPUs (Intel Xeon), summing to 2.0 min.", "r²SCAN single point (18 atoms, 3×3×3 k-mesh, spin-polarised): 35 s on 4 vCPUs (Intel Xeon).", "pymatgen, Ewald sums of magnetic dipoles: 1 s on 4 vCPUs (Intel Xeon).", "Together these used 34 vCPU-minutes."]}}